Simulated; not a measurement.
{"formula": "Cs7Fe4Te8", "space_group": "Cc", "property": "magnetic ground state among collinear orders", "method": {"name": "r²SCAN+rVV10", "program": "dft", "known_error": "On insulators without a U in our tests, it told rightly whether a magnet has a net moment or is an antiferromagnet in 124 of 135, missed measured ordered moments by 0.4 μB on average, and gave an order to 9 of 22 that really have none. Its competing phases and elements may have used any of our builds. Put on one zero, their energies agreed within 0.13 meV per atom in nine of ten, but about one magnetic run in fifty ended in another state."}, "notes": ["The moments are spins alone, and a site's is that within a sphere whose radius is about 0.4 of its atom's shortest bond.", "A label such as Fe3 counts that element's sites, in the structure's order.", "The values with spin–orbit coupling rest on a further run, with no atom moved and the spins started along c. All the others leave it out.", "r²SCAN's large moments can open a gap in a chalcogenide or pnictide of Fe, Co or Ni that is really a metal, as FeSe is, though a real gap may also be over twice as wide."], "caution": "Some of these results are doubtful; see the notes after them.", "structure": {"cell": {"a": 20.54, "b": 9.295, "c": 18.146, "beta": 117.91}, "sites": [["Cs", "4a", 0, 0.2326, 0], ["Cs", "4a", 0.0026, 0.2514, 0.2529], ["Cs", "4a", 0.0202, 0.2497, 0.5272], ["Cs", "4a", 0.021, 0.2546, 0.7795], ["Cs", "4a", 0.265, 0.2594, 0.6402], ["Cs", "4a", 0.2663, 0.2469, 0.8815], ["Cs", "4a", 0.2687, 0.2339, 0.4095], ["Fe", "4a", 0.2037, 0.3523, 0.1709], ["Fe", "4a", 0.2153, 0.1307, 0.0624], ["Fe", "4a", 0.3163, 0.3297, 0.1145], ["Fe", "4a", 0.318, 0.1314, 0.2162], ["Te", "4a", 0.1259, 0.03, 0.4387], ["Te", "4a", 0.1269, 0.4931, 0.712], ["Te", "4a", 0.1766, 0.402, 0.018], ["Te", "4a", 0.1794, 0.0825, 0.1838], ["Te", "4a", 0.3425, 0.4031, 0.2678], ["Te", "4a", 0.3534, 0.0625, 0.0958], ["Te", "4a", 0.3963, 0.4969, 0.074], ["Te", "4a", 0.402, 0.0271, 0.8433]], "relaxed_in": "r²SCAN+rVV10", "starting_structure": "a measured one from the Crystallography Open Database"}, "values": {"magnetic_order": "antiferromagnetic", "kind_of_order_is_decided_in_this_method": true, "net_moment_μB_per_formula_unit": 0.0, "site_moments_μB": {"Fe3": [3.24, -3.24], "Fe1": [3.3, -3.3], "Fe4": [3.24, -3.24], "Fe2": [3.24, -3.24], "Te6": [0.14, -0.14], "Te7": [0.04, -0.04], "Te2": [0.09, -0.09], "Te8": [0.04, -0.04], "Te1": [0.04, -0.04]}, "with_spin_orbit": {"sizes_of_spin_moments_μB": {"Fe": 3.25}}, "without_it_on_the_same_k_points": {"sizes_of_spin_moments_μB": {"Fe": 3.25}}, "list_of_orders": [{"order": "the ground state's order (spins opposed in none of the Fe–Fe pairs at 2.59 Å, half at 2.76 Å and half at 7.60 Å)", "energy_meV_per_magnetic_atom": -131}, {"order": "spins opposed in all of the Fe–Fe pairs at 2.59 Å, half at 2.76 Å and none at 7.60 Å", "energy_meV_per_magnetic_atom": -56}, {"order": "spins opposed in all of the Fe–Fe pairs at 2.59 Å, half at 2.76 Å and all at 7.60 Å", "energy_meV_per_magnetic_atom": -54}, {"order": "spins opposed in none of the Fe–Fe pairs at 2.59 Å, all at 2.76 Å and all at 7.60 Å", "energy_meV_per_magnetic_atom": -50}, {"order": "parallel spins", "energy_meV_per_magnetic_atom": 0}]}, "ground_state": {"method": "r²SCAN+rVV10", "program": "dft", "energy_above_hull_meV_per_atom": 0}, "notes_on_the_results": {"notes": ["By their coarse meshes of k-points, the list's energies can be several meV off.", "The crystal's relaxation began in space group C2/c with 38 atoms in the primitive cell, and didn't keep that symmetry.", "Spins are parallel out to 2.60 Å, and opposed in all of the Fe1–Fe4 pairs at 2.93 Å and in all of the Fe1–Fe2 pairs at 2.94 Å.", "This is the lowest state found from 52 collinear starts. The list's distances and energies, per Fe, are from rougher runs with fewer k-points, on one structure from earlier in the search, far from the final one. With the two compared states relaxed and with the full k-points, this state lies 117 meV per Fe below parallel spins. The list leaves out further states, from −25 up. In the list, the state at 0 is a metal."]}}